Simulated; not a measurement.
{"formula": "Pb7Bi4Se13", "space_group": "C2/m", "property": "relaxed structure and ground state", "method": {"name": "PBEsol", "program": "VASP 6.6.1", "in_general": "The crystal is relaxed with density functional theory in VASP, a plane-wave PAW code, using PBEsol, a GGA functional, with spin. DFT starts from a learned potential's guess (PET-MAD or PET-OMat) where that lies near the starting structure, and from the starting structure too where the guess goes far. A few collinear magnetic orders are tried wherever a moment survives, and the relaxation keeps the starting symmetry unless such an order lowers it. All this is at 0 K, for perfectly ordered crystals, without zero-point energy, spin–orbit coupling, a Hubbard U or long-range dispersion forces. VASP gives the energies, forces and stresses, and our own optimiser moves the atoms and the cell, with the stress corrected for the finite cutoff.", "caveats": ["Spin–orbit coupling, which is left out, may narrow or close this gap. In our tests on 266 insulators with bismuth, pooled over methods from PBE and r²SCAN to hybrids and G₀W₀, it took 0.45 eV off the gap in the median, and up to 1.7.", "The real crystal has Pb and Bi partly mixed. This is an ordered model of it."]}, "values": {"volume_Å3_per_atom": 28.61, "density_g_per_cm3": 8.01, "formation_energy_eV_per_atom": -0.453, "band_gap_eV": 0.42, "least_direct_gap_eV": 0.42, "magnetic_order": "none"}, "structure": {"cell": {"a": 14.016, "b": 4.205, "c": 23.461, "beta": 96.69}, "sites": [["Pb", "2a", 0, 0, 0], ["Pb", "4i", 0.1474, 0, 0.541], ["Pb", "4i", 0.2641, 0, 0.2844], ["Pb", "4i", 0.4802, 0, 0.1638], ["Bi", "4i", 0.2576, 0, 0.9139], ["Bi", "4i", 0.4406, 0, 0.6233], ["Se", "2d", 0, 0.5, 0.5], ["Se", "4i", 0.0787, 0, 0.6527], ["Se", "4i", 0.1191, 0, 0.1181], ["Se", "4i", 0.1518, 0, 0.8055], ["Se", "4i", 0.2076, 0, 0.4092], ["Se", "4i", 0.3664, 0, 0.0399], ["Se", "4i", 0.3811, 0, 0.7321]], "relaxed_in": "PBEsol", "starting_structure": "a calculated one from the Materials Project", "before_relaxation": {"space_group": "C2/m", "cell": {"a": 14.303, "b": 4.3, "c": 23.938, "beta": 97.31}, "sites": [["Pb", "2a", 0, 0, 0], ["Pb", "4i", 0.1465, 0, 0.542], ["Pb", "4i", 0.2673, 0, 0.2819], ["Pb", "4i", 0.4892, 0, 0.1632], ["Bi", "4i", 0.2515, 0, 0.9133], ["Bi", "4i", 0.4385, 0, 0.6227], ["Se", "2d", 0, 0.5, 0.5], ["Se", "4i", 0.0767, 0, 0.6525], ["Se", "4i", 0.1264, 0, 0.1182], ["Se", "4i", 0.1423, 0, 0.8068], ["Se", "4i", 0.2078, 0, 0.4104], ["Se", "4i", 0.3684, 0, 0.0399], ["Se", "4i", 0.3769, 0, 0.7303]]}}, "notes_on_the_results": {"notes": ["Relaxed Pb₇Bi₄Se₁₃: space group C2/m, 24 atoms in the primitive cell, 28.61 Å³ per atom, 8.01 g/cm³", "Neighbours: Pb1, Pb2 and Pb4 have 6 Se at 2.90 to 3.30 Å [PbSe₆ octahedron, uneven bonds, angles 84 to 100°]. Pb3 has 7 Se at 2.92 to 3.29 Å. Bi1 and Bi2 have 6 Se at 2.78 to 3.16 Å [BiSe₆ octahedron, uneven bonds, angles 84 to 94°]. Se1 has 4 Pb at 3.03 Å and 2 Bi at 3.10 Å. Se2 has 2 Bi at 2.89 Å and 3 Pb (1 at 2.90 and 2 at 3.27 Å). Se3 has 2 Bi at 2.88 Å and 3 Pb (1 at 3.06 and 2 at 3.14 Å). Se4 has 1 Bi at 2.79 Å and 4 Pb (2 at 2.94 and 2 at 3.29 Å). Se5 has 2 Bi at 2.99 Å and 4 Pb (2 at 3.06, 1 at 3.12 and 1 at 3.30 Å). Se6 has 3 Bi (2 at 3.01 and 1 at 3.16 Å) and 3 Pb (2 at 3.03 and 1 at 3.15 Å). Se7 has 1 Bi at 2.78 Å and 3 Pb (2 at 2.92 and 1 at 2.94 Å).", "DFT ends in this structure both from the starting structure and from a learned potential's guess.", "Formation energy: −0.453 eV per atom, from fcc Pb (space group Fm-3m), rhombohedral Bi (space group R-3m) and trigonal Se (space group P3_121).", "Magnetism: no moments survive from a start with parallel spins.", "Band gap (PBEsol): 0.42 eV, direct, at the zone-boundary point k = (1, 0, −0.5). Spin–orbit coupling, which is left out, may narrow or close this gap. In our tests on 266 insulators with bismuth, pooled over methods from PBE and r²SCAN to hybrids and G₀W₀, it took 0.45 eV off the gap in the median, and up to 1.7. Here k is in the reciprocal axes of the conventional cell."]}, "run_times": {"this_calculation": ["The learned potential PET-MAD, first guess at the structure, which DFT may not use (24 atoms): 15 s on 4 vCPUs (AMD EPYC).", "VASP, PBEsol single point, 3 runs (24 atoms): from 91 s to 2.8 min (both of those: 12 k-points, spin-polarised, light settings) on 32 vCPUs, summing to 7.1 min.", "The learned potential PET-OMat, finite-difference Hessian to precondition DFT's relaxation, 2 runs (24 atoms): 15 s each on 4 vCPUs (AMD EPYC).", "VASP, PBEsol relaxation, 2 runs (24 atoms, 5 steps): 4.8 min (12 k-points) and 8.9 min (20 k-points) on 32 vCPUs (AMD EPYC).", "VASP, PBEsol single point with band energies (24 atoms, 40 k-points, bands at 170 k-points): 24 min on 32 vCPUs (AMD EPYC).", "Together these used 24 vCPU-hours."]}}